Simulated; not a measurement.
{"formula": "MgMnTe2", "space_group": "P-4m2", "property": "orbital make-up of the electronic states", "method": {"name": "r²SCAN+rVV10, with Löwdin's projections of the states", "program": "our DFT code", "known_error": "In our tests on 61 crystals, our DFT code and VASP agreed within 0.05 eV on a centre and 1 point on a share nine times in ten, but another choice of orbitals often changes a share by 10 to 60% of itself, and typically moves a centre by 0.1 eV, or by 0.3 for an early metal's d and 0.7 for a metal's p."}, "notes": ["Our DFT code projects the states on free atoms' orbitals, made orthogonal by Löwdin's method, and our own script averages over energy, so counts and shares are approximate.", "A shell's centre is the mean energy of the middle 80% of its filled states, over all its element's atoms, and its marks are the means around their 10% and 90% points. Its count includes its share of the bonds, so a formally empty shell has one too.", "Energies are from the valence-band top, and states are counted down to −12 eV, or −17 for Te 5s and Te 5p. A shell may have gaps between its marks, so its centre is a mean and needn't be a level. Weight in a distant band can pull a mark far out, and the centre too.", "The shares of the highest filled and the lowest empty state are means over any states that are degenerate with them. Those within 0.3 eV can differ, since a flatter band nearby can outweigh that state.", "The rest of the states lies in shells that aren't named, such as most elements' outer s, or in no orbital, as between the atoms. Most metals' empty p shells aren't projected on, so their neighbours' counts and shares take in part of that weight.", "These states are calculated without spin–orbit coupling, which would split Te 5p.", "The remaining notes are on the crystal's structure and ground state.", "Without a U, the gap in r²SCAN+rVV10 of a compound with moments on an open d shell can be several times too narrow.", "With spin–orbit coupling a gap in r²SCAN+rVV10 is usually too narrow, so it needn't be nearer the real one than the gap without.", "r²SCAN+rVV10 can choose the wrong magnetic order, or give one to a crystal that really has none."], "values": {"filled_shells": {"Mn 3d": {"electrons_per_atom": 5.4, "centre_eV": -2.55, "lower_mark_eV": -3.3, "upper_mark_eV": -0.7}, "Te 5s": {"electrons_per_atom": 1.8, "centre_eV": -10.2, "lower_mark_eV": -10.5, "upper_mark_eV": -9.3}, "Te 5p": {"electrons_per_atom": 5.2, "centre_eV": -1.73, "lower_mark_eV": -3.3, "upper_mark_eV": -0.3}}, "shares_within_0.3_eV_of_the_valence_band_top_percent": {"Te 5p": 75, "Mn 3d": 20, "the rest": 4}, "shares_within_0.3_eV_of_the_conduction_band_bottom_percent": {"Mn 3d": 72, "Te 5p": 4, "the rest": 23}, "shares_of_the_highest_filled_state_percent": {"Te 5p": 73, "Mn 3d": 25, "the rest": 2}, "shares_of_the_lowest_empty_state_percent": {"Mn 3d": 67, "Te 5p": 3, "Te 5s": 2, "the rest": 28}}, "structure": {"cell": {"a": 4.495, "c": 6.363}, "sites": [["Mg", "1a", 0, 0, 0], ["Mn", "1c", 0.5, 0.5, 0.5], ["Te", "2g", 0, 0.5, 0.2576]], "relaxed_in": "r²SCAN+rVV10", "starting_structure": "a calculated one from the Materials Project"}, "ground_state": {"method": "r²SCAN+rVV10", "program": "our DFT code", "energy_above_hull_meV_per_atom": 19, "magnetic_order": "antiferromagnetic"}, "run_times": {"this_property": ["Our DFT code, r²SCAN+rVV10 single point with density of states (8 atoms, 5×5×5 k-mesh, 10×10×10 k-mesh for the density of states, spin-polarised): 29 s on 16 vCPUs (AMD EPYC)."]}}